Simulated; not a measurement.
{"formula": "Rb2NbF7", "space_group": "C2/c", "property": "spin–orbit splittings at the band edges", "method": {"name": "r²SCAN with spin–orbit coupling", "program": "dft", "known_error": "In our tests on 11 semiconductors with no atom heavier than tellurium, r²SCAN's split-off energies were typically 5% under the measured ones (in Carrier and Wei, arXiv:cond-mat/0403409), while its gaps are usually too narrow, and its spin splittings have had only one test against measurement (Sakano et al., arXiv:1205.3005)."}, "notes": ["The bands, and so the gap, were made self-consistent with spin–orbit coupling, with no atom moved.", "The crystal has an inversion, which with time reversal keeps every level twofold, so no band's spins are split.", "Coordinates of k are in the reciprocal axes of the conventional cell.", "The remaining notes are on the crystal's structure and ground state.", "The gap of a halide in r²SCAN is typically 25 to 35% too narrow, by our tests."], "caution": "The crystal's structure or ground state is in some doubt; see the notes after the results.", "values": {"r²SCAN_gap_without_the_coupling_eV": 5.35, "r²SCAN_gap_with_the_coupling_eV": 5.34, "valence_top_at": "near k = (0, 0.33, 0)", "conduction_bottom_at": "near k = (0.08, 0.58, 0)", "valence_spin_splitting_meV": 0, "valence_spin_splitting_coefficient_α_eV_Å": 0, "conduction_spin_splitting_meV": 0, "conduction_spin_splitting_coefficient_α_eV_Å": 0}, "structure": {"cell": {"a": 14.146, "b": 6.892, "c": 9.23, "beta": 130.41}, "sites": [["Rb", "8f", 0.1756, 0.0403, 0.2545], ["Nb", "4e", 0, 0.5737, 0.25], ["F", "4e", 0, 0.8673, 0.25], ["F", "8f", 0.077, 0.3612, 0.0106], ["F", "8f", 0.106, 0.3456, 0.3897], ["F", "8f", 0.153, 0.3621, 0.7987]], "relaxed_in": "r²SCAN", "starting_structure": "a calculated one from the Alexandria database"}, "ground_state": {"method": "r²SCAN", "program": "dft", "energy_above_hull_meV_per_atom": 25, "magnetic_order": "none"}, "notes_on_the_results": {"notes": ["Without the coupling, neither edge is a threefold level that lies clear of the other bands, so no split-off energy is given.", "The remaining notes are on the crystal's structure and ground state.", "The crystal's relaxation moved far from the starting structure.", "The crystal lies 25 meV per atom above another structure of this formula, one built by analogy with a form of K₂NbF₇, in space group P2_1/c."]}, "run_times": {"this_property": ["r²SCAN+SOC single point with band energies (20 atoms, 36 k-points, with a search for the band edges over many further k-points): 18 s on 16 vCPUs (AMD EPYC)."]}}